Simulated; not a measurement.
{"formula": "Mg3WN4", "space_group": "Pmn2_1", "property": "electric field gradients and quadrupole couplings", "method": {"name": "r²SCAN", "program": "dft", "known_error": "In our tests on 74 crystals, 83 quadrupole couplings of various elements lay typically 10% from the measured ones, and within 25% four times in five, though small ones can be far off."}, "notes": ["The gradients are for atoms at rest. Vzz is the tensor's principal value of largest size. A coupling is the size of eQVzz/h, for the isotope's tabulated quadrupole moment Q (Stone, IAEA, INDC(NDS)-0833, 2021). A site's number counts its element's sites in the structure's order.", "Spin–orbit coupling is left out, which can move the gradients at and beside W. In our tests it moved some heavy elements' by next to nothing, and Bi's in Bi₂Se₃ by over half.", "We haven't compared a gradient at W with measurement, so the known error doesn't cover it.", "The remaining notes are on the crystal's structure and ground state.", "The gap in r²SCAN is typically 20 to 30% too narrow, by our tests."], "caution": "Some of these results are doubtful; see the notes after them.", "values": {"sites": {"Mg1": {"Vzz_1e21_V_per_m2": -0.69, "asymmetry": 0.68, "isotope": "25Mg", "quadrupole_coupling_size_MHz": 3.34, "highest_NQR_line_MHz": 0.933}, "Mg2": {"Vzz_1e21_V_per_m2": 0.58, "asymmetry": 0.88, "isotope": "25Mg", "quadrupole_coupling_size_MHz": 2.81, "highest_NQR_line_MHz": 0.759}, "W": {"Vzz_1e21_V_per_m2": 9.51, "asymmetry": 0.2}, "N1": {"Vzz_1e21_V_per_m2": 0.56, "asymmetry": 0.42, "Vzz_axis": "at 90° to its shortest bond (to W)", "isotope": "14N", "quadrupole_coupling_size_MHz": 0.275, "highest_NQR_line_MHz": 0.235}, "N2": {"Vzz_1e21_V_per_m2": 0.41, "asymmetry": 0.32, "Vzz_axis": "at 85° to its shortest bond (to W)", "isotope": "14N", "quadrupole_coupling_size_MHz": 0.202, "highest_NQR_line_MHz": 0.167}, "N3": {"Vzz_1e21_V_per_m2": -0.51, "asymmetry": 0.46, "Vzz_axis": "at 20° to its shortest bond (to W)", "isotope": "14N", "quadrupole_coupling_size_MHz": 0.251, "highest_NQR_line_MHz": 0.217}}}, "structure": {"cell": {"a": 6.734, "b": 5.821, "c": 5.244}, "sites": [["Mg", "2a", 0, 0.1622, 0], ["Mg", "4b", 0.2477, 0.3312, 0.4994], ["W", "2a", 0, 0.8295, 0.4911], ["N", "2a", 0, 0.1361, 0.5978], ["N", "2a", 0, 0.8271, 0.1378], ["N", "4b", 0.2308, 0.6772, 0.5986]], "relaxed_in": "r²SCAN", "starting_structure": "a calculated one from the Open Quantum Materials Database"}, "ground_state": {"method": "r²SCAN", "program": "dft", "energy_above_hull_meV_per_atom": 0, "magnetic_order": "none"}, "notes_on_the_results": {"notes": ["By Löwdin's projections, N1's p orbital along the axis of Vzz holds 1.57 electrons, and the two across it 1.54 each on average; N2's p orbital along the axis of Vzz holds 1.57 electrons, and the two across it 1.53 each on average; N3's p orbital along the axis of Vzz holds 1.51 electrons, and the two across it 1.58 each on average. These counts move charge from anions to cations, so they compare only between sites with like neighbours, and to about 0.03 electron. So small an imbalance says little about the gradient.", "Where the asymmetry is near 1, Vzz's sign and axis say little."]}, "run_times": {"this_property": ["r²SCAN single point with electric field gradients (16 atoms, 200 k-points): 19 s on 4 vCPUs (AMD EPYC).", "r²SCAN single point (16 atoms, 200 k-points): 32 s on 4 vCPUs (AMD EPYC).", "Together these used 3.4 vCPU-minutes."]}}